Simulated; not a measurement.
{"formula": "Ca2Mn(PO4)2·2H2O", "space_group": "P-1", "property": "refractive index and optical absorption", "method": {"name": "r²SCAN+U by independent particles, moved to HSE06's gap, without excitons, local fields, phonons or spin–orbit coupling", "program": "dft", "known_error": "We have no test on magnets, and in our tests on 54 other crystals with direct gaps over 1.2 eV, it missed the refractive index measured below the gap by 3% on average."}, "notes": ["In a magnet one shift for all transitions is crude, and those within an ion's own shell, which colour many such crystals, are missing.", "The onsets share the error of HSE06's gap. We have no test on such salts of divalent manganese, and in our tests on ten ionic halides without moments, to which it gave 4 to 6 eV, HSE06 was 1.1 to 2.6 eV narrower than the measured band gap.", "The remaining notes are on the crystal's structure and ground state.", "In our tests on oxides of divalent Mn or Ni, the gap in r²SCAN with a U was mostly too narrow, by up to 1.8 eV.", "r²SCAN+U can choose the wrong magnetic order, or give one to a crystal that really has none."], "caution": "Some of these results are doubtful; see the notes after them.", "values": {"refractive_index_at_long_wavelengths": 1.65, "electronic_permittivity": 2.73, "refractive_index_at_589_nm": 1.67, "refractive_index_at_589_nm_by_polarisation": {"at 38° from a": 1.65, "at 47° from b": 1.67, "at 55° from b": 1.68}, "birefringence_at_long_wavelengths": 0.024, "birefringence_at_589_nm": 0.024, "abbe_number": 72, "onset_of_direct_absorption_at_1_per_μm_eV": 6.34, "onset_above_band_gap_eV": 0.53, "onset_of_direct_absorption_at_10_per_μm_eV": 7.93, "direct_absorption_at_589_nm_per_μm": 0, "efficiency_of_an_ideal_solar_cell_0.5_μm_thick_by_direct_absorption_percent": 0.0}, "measured": ["Measured: refractive index 1.644 (fairfieldite, at 589 nm, single tabulated value)."], "structure": {"cell": {"a": 5.506, "b": 5.793, "c": 6.558, "alpha": 90.2, "beta": 102.48, "gamma": 108.78}, "sites": [["Ca", "2i", 0.3354, 0.602, 0.2327], ["Mn", "1a", 0, 0, 0], ["H", "2i", 0.0801, 0.282, 0.6569], ["H", "2i", 0.1901, 0.929, 0.4361], ["P", "2i", 0.3514, 0.7529, 0.7672], ["O", "2i", 0.0684, 0.8426, 0.302], ["O", "2i", 0.1207, 0.6922, 0.8814], ["O", "2i", 0.3033, 0.5434, 0.5997], ["O", "2i", 0.3851, 0.9967, 0.6721], ["O", "2i", 0.3974, 0.2472, 0.0686]], "relaxed_in": "r²SCAN+U (U = 1.7 eV on Mn)", "starting_structure": "a calculated one from the Materials Project"}, "ground_state": {"method": "r²SCAN+U", "program": "dft", "energy_above_hull_meV_per_atom": 0, "magnetic_order": "antiferromagnetic"}, "notes_on_the_results": {"notes": ["Every transition is moved up by 1.07 eV, which makes the least direct gap 5.84 eV, as in HSE06. The band gap in HSE06 is 5.81 eV, and without phonons nothing is absorbed between the two.", "The transition across r²SCAN+U's least direct gap is forbidden or nearly so: its Kane energy 2|p|²/m is under 0.01 eV. The first transition at that point whose mean Kane energy is 1 eV or more lies 2.30 eV higher.", "Direct absorption that is under 1 per μm, but can still matter in a thick piece, begins at the least direct gap of 5.84 eV.", "Some polarisation reaches 1 per μm at 6.31 eV, but from 6.53 to 6.96 eV none does, and only at 7.38 eV do they all. The first polarisation lies at 23° from a and the last nearly perpendicular to the ac plane, 68° apart. In between, the strongest absorption falls back to 0.34 per μm, at 6.58 eV.", "Up to 13 eV, the mean ε₂, smoothed, has peaks of 3.0 at 10.0 eV and 2.9 at 11.8 eV.", "A weaker band lies below the main absorption, and the onset at 1 per μm may be either's."]}, "run_times": {"this_property": ["HSE06 single point with band energies (38 atoms, 18 k-points, bands at 7 k-points, spin-polarised): 81 s on 16 vCPUs (AMD EPYC).", "r²SCAN+U single point with independent-particle optics, 2 runs (38 atoms, 120 k-points, spin-polarised): 97 s (1 k-point for the optics, 93 empty bands) and 26 min (123 empty bands) on 16 vCPUs (AMD EPYC).", "Together these used 7.7 vCPU-hours."]}}